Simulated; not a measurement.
{"formula": "ZnMn2(PO4)2", "space_group": "C2/c", "property": "orbital make-up of the electronic states", "method": {"name": "r²SCAN+U (U = 1.7 eV on Mn), with Löwdin's projections of the states", "program": "our DFT code", "known_error": "In our tests on eleven compounds of Cr to Ni, VASP's U, which acts on other orbitals than our DFT code's, gave the d states 1 to 9 points more of the valence edge, in one made the lowest empty state another band's, and moved the d states' centre up by up to 0.4 eV and the anion's p down by up to 0.6 in the five where those were compared, while another choice of orbitals often changes a share by 10 to 60% of itself."}, "notes": ["Our DFT code projects the states on free atoms' orbitals, made orthogonal by Löwdin's method, and our own script averages over energy, so counts and shares are approximate.", "A shell's centre is the mean energy of the middle 80% of its filled states, over all its element's atoms, and its marks are the means around their 10% and 90% points. Its count includes its share of the bonds, so a formally empty shell has one too.", "What a shell has below the lowest energy that is counted, as in the 2s bands of N, O and F, is left out, so its count can be short.", "In our tests against measurement (in arXiv:1505.05245 and arXiv:2007.11150), r²SCAN put the d states of Zn and Cd 1.6 to 3.2 eV too high.", "Energies are from the valence-band top, and states are counted down to −12 eV, or −17 for Zn 3d. A shell may have gaps between its marks, so its centre is a mean and needn't be a level. Weight in a distant band can pull a mark far out, and the centre too.", "The U lowers the filled states of the shell that it acts on and raises the empty ones, so these figures depend on its size.", "The shares of the highest filled and the lowest empty state are means over any states that are degenerate with them. Those within 0.3 eV can differ, since a flatter band nearby can outweigh that state.", "The remaining notes are on the crystal's structure and ground state.", "In our tests on oxides of divalent Mn or Ni, the gap in r²SCAN with a U was mostly too narrow, by up to 1.8 eV.", "r²SCAN+U can choose the wrong magnetic order, or give one to a crystal that really has none."], "caution": "Some of these results are doubtful; see the notes after them.", "values": {"filled_shells": {"Zn 3d": {"electrons_per_atom": 10.0, "centre_eV": -5.47, "lower_mark_eV": -6.7, "upper_mark_eV": -3.8}, "Mn 3d": {"electrons_per_atom": 5.2, "centre_eV": -2.43, "lower_mark_eV": -5.1, "upper_mark_eV": -0.6}, "P 3p": {"electrons_per_atom": 1.0, "centre_eV": -6.4, "lower_mark_eV": -7.5, "upper_mark_eV": -3.5}, "O 2p": {"electrons_per_atom": 5.1, "centre_eV": -4.21, "lower_mark_eV": -7.6, "upper_mark_eV": -1.6}}, "shares_within_0.3_eV_of_the_valence_band_top_percent": {"Mn 3d": 50, "O 2p": 45, "P 3p": 1, "the rest": 4}, "shares_within_0.3_eV_of_the_conduction_band_bottom_percent": {"O 2p": 4, "Mn 3d": 4, "P 3p": 1, "the rest": 92}, "shares_of_the_highest_filled_state_percent": {"Mn 3d": 49, "O 2p": 47, "the rest": 4}, "shares_of_the_lowest_empty_state_percent": {"Mn 3d": 3, "O 2p": 2, "P 3p": 1, "the rest": 94}}, "structure": {"cell": {"a": 15.92, "b": 4.918, "c": 17.08, "beta": 115.59}, "sites": [["Zn", "8f", 0.2374, 0.066, 0.1666], ["Mn", "4a", 0, 0, 0], ["Mn", "4e", 0, 0.6912, 0.25], ["Mn", "8f", 0.1358, 0.4272, 0.9631], ["P", "8f", 0.1013, 0.4717, 0.6329], ["P", "8f", 0.1565, 0.052, 0.3773], ["O", "8f", 0.0123, 0.4754, 0.6471], ["O", "8f", 0.0788, 0.35, 0.0519], ["O", "8f", 0.1049, 0.0387, 0.7839], ["O", "8f", 0.1019, -0.0084, 0.9326], ["O", "8f", 0.1221, 0.1799, 0.6124], ["O", "8f", 0.1838, 0.3568, 0.3841], ["O", "8f", 0.1872, 0.4094, 0.2104], ["O", "8f", 0.2446, 0.1313, 0.9186]], "relaxed_in": "r²SCAN+U (U = 1.7 eV on Mn)", "starting_structure": "a calculated one from the Materials Project"}, "ground_state": {"method": "r²SCAN+U", "program": "our DFT code", "energy_above_hull_meV_per_atom": 42, "magnetic_order": "antiferromagnetic"}, "notes_on_the_results": {"notes": ["The rest of the states lies in shells that aren't named, such as most elements' outer s, or in no orbital, as between the atoms. At the conduction-band bottom it is so large that the named shells are a poor description. Most metals' empty p shells aren't projected on, so their neighbours' counts and shares take in part of that weight."]}, "run_times": {"this_property": ["Our DFT code, r²SCAN+U single point with density of states (104 atoms, 36 k-points, 168-point k-mesh for the density of states, spin-polarised): 26 min on 32 vCPUs (Intel Xeon)."]}}